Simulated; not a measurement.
{"formula": "NaTl3Np2Te6", "space_group": "C2/m", "property": "magnetic ordering temperature, exchange couplings and magnons", "method": {"name": "r²SCAN linear response, with a classical Monte Carlo", "program": "The DFT code and UppASD 6.0.2", "known_error": "Our tests had too few crystals with such spins to give its error."}, "notes": ["The spins are turned slightly, with all the electrons free to relax, and the energy is mapped on E = −Σ J e·e over pairs of unit vectors, so a positive J favours parallel spins.", "The response is on a k-mesh of 84 points, with 132 empty bands and a smearing of 0.05 eV.", "The Curie–Weiss temperature is much rougher than an ordering temperature, and can have the wrong sign where couplings compete.", "With the same couplings, quantum spins S would have mean-field and Curie–Weiss temperatures (S + 1)/S times as large as these classical ones.", "The remaining notes are on the crystal's structure and ground state.", "A partly filled 5f shell has several states in r²SCAN, and a calculation can end in one that is up to 0.1 eV per atom above the lowest, with another gap and another ranking of the magnetic orders.", "The ground state's moments on neptunium are the spins alone, without the orbital moments that spin–orbit coupling brings. The real moments on neptunium, and their order, may be quite different, or they may vanish.", "With moments on an open 5f shell, the gap in r²SCAN+rVV10 was typically one to two thirds of HSE06's in our tests, both without spin–orbit coupling, which may narrow them.", "With spin–orbit coupling a gap in r²SCAN+rVV10 is usually too narrow, so it needn't be nearer the real one than the gap without.", "r²SCAN+rVV10 can choose the wrong magnetic order, or give one to a crystal that really has none."], "caution": "Some of these results are doubtful; see the notes after them.", "values": {"neel_temperature_K": null}, "structure": {"cell": {"a": 7.755, "b": 13.37, "c": 8.409, "beta": 107.61}, "sites": [["Na", "2a", 0, 0, 0], ["Tl", "2d", 0, 0.5, 0.5], ["Tl", "4h", 0, 0.159, 0.5], ["Np", "4g", 0, 0.3318, 0], ["Te", "4i", 0.2804, 0, 0.7895], ["Te", "8j", 0.249, 0.3235, 0.7774]], "relaxed_in": "r²SCAN+rVV10", "starting_structure": "a calculated one from the Alexandria database"}, "ground_state": {"method": "r²SCAN+rVV10", "program": "dft", "energy_above_hull_meV_per_atom": 37, "magnetic_order": "antiferromagnetic"}, "notes_on_the_results": {"notes": ["Because of the f moments of Np, none of the figures below is given as a value.", "In this calculation it is an insulator. Its spins are Np 3.14 μB, with what they induce around them. Spin–orbit coupling is left out, and the functional describes the f moments of Np badly, so what follows may be far from the truth.", "The chief couplings in meV, each with the first atom's number of such neighbours and how their spins lie: Np–Np −3.24 (2 at 4.45 Å, opposed), −5.44 (1 at 4.50 Å, opposed), +0.30 (4 at 7.73 Å, parallel), +0.27 (2 at 7.76 Å, parallel), −0.08 (4 at 8.41 Å, half opposed). They are chosen by strength, number and nearness, and the strongest left out is Np–Np −0.80 (4 at 13.05 Å, half opposed).", "All of one atom's couplings add up to: Np +14.2 meV. In such a sum each counts as positive where it favours this order. The model fades them out between 7 and 14 Å, and each sum is of the faded ones, though the chief couplings are given whole. In the model, parallel spins lie 13 meV per spin above this order, with the structure held.", "In the model this order is stable against every small turn, so no spiral, canting or other order lies lower.", "In a classical Monte Carlo (UppASD) it orders at 29 K, against 55 K in mean field. The Curie–Weiss temperature is −44 K for these classical spins.", "Magnons, by UppASD's linear spin-wave theory without anisotropy: their band is 9.7 meV wide, and long waves travel at 5.0 km/s in the fastest direction and 1.1 in the slowest.", "In our tests this response put near neighbours' couplings up to about 4 meV too far in favour of the order that it started from. With couplings as weak as these, that can decide whether the order is stable, and raise its temperature and its magnons' energies and speeds."]}, "run_times": {"this_property": ["r²SCAN single point (12 atoms, 36 k-points, spin-polarised, light settings): 3.1 min on 4 vCPUs (Intel Xeon).", "r²SCAN single point with exchange couplings (12 atoms, 84 k-points, spin-polarised): 8.5 min on 32 vCPUs (Intel Xeon).", "UppASD, classical Heisenberg Monte Carlo temperature scan with the model's ground state and spin waves (2 spins and 60 couplings per cell, supercells of some thousands of spins): 31 s on 16 vCPUs (AMD EPYC).", "Together these used 4.9 vCPU-hours."]}}